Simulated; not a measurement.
{"formula": "Ca2CdSb2", "space_group": "Pnma", "property": "lattice thermal conductivity", "of": {"temperature_K": 300}, "method": {"name": "the phonons' Boltzmann equation with three-phonon, four-phonon and isotope scattering, and wave-like tunnelling between branches, on forces from r²SCAN+rVV10", "program": "The DFT code, phono3py 4.13 and FourPhonon 1.3, with our own scripts for the force constants", "known_error": "In our test of r²SCAN near 300 K on 7 crystals with such strongly damped phonons, it was typically a factor of 1.4 from the measured value, and mostly too low."}, "notes": ["The conductivity is a mean over directions, for the perfect lattice as it is at 0 K, whether or not that survives to this temperature.", "The force constants were fitted to the forces in 70 randomly displaced supercells, with Born charges found by perturbation theory with r²SCAN.", "The strongest bonds set the cubic forces' share, which says little of a loosely held atom.", "The carriers' medians are weighted by the heat that each mode carries, and that of the free path needn't be the product of the other two. These medians follow whichever modes still carry the heat, so more scattering can raise them.", "Branches are counted from the lowest at each wavevector.", "The phonons' mesh has 351 wavevectors, and a listed mode's share of the heat is that of all its equivalent wavevectors together. The modes nearest Γ also stand for the longer waves that the mesh misses, so their shares, and those of the lowest frequencies, depend on the mesh. The four-phonon rates are sampled at random, so the lifetime and share of a mode that is scattered mostly that way can be far off.", "Tunnelling between branches is in the conductivity, and is left out of the shares of the heat and of the medians.", "An element's sites are numbered in the order in which the structure lists them.", "Wavevectors q are in the reciprocal axes of the conventional cell.", "The values leave out spin–orbit coupling.", "The remaining notes are on the crystal's structure and ground state.", "Without spin–orbit coupling, a narrow gap in r²SCAN+rVV10 of a compound of Sb, Te, Hg or Tl can be too wide as well as too narrow.", "With spin–orbit coupling a gap in r²SCAN+rVV10 is usually too narrow, so it needn't be nearer the real one than the gap without."], "caution": "Some of these results are doubtful; see the notes after them.", "structure": {"cell": {"a": 7.263, "b": 4.609, "c": 17.493}, "sites": [["Ca", "4c", 0.0365, 0.25, 0.2273], ["Ca", "4c", 0.2242, 0.25, 0.4466], ["Cd", "4c", 0.1359, 0.25, 0.6513], ["Sb", "4c", 0.2455, 0.25, 0.071], ["Sb", "4c", 0.2436, 0.25, 0.8166]], "relaxed_in": "r²SCAN+rVV10", "starting_structure": "a measured one from the Crystallography Open Database"}, "values": {"conductivity_W_per_m_K": 0.71, "conductivity_by_axis_W_per_m_K": {"a": 0.56, "b": 0.96, "c": 0.63}, "isotopically_pure_conductivity_W_per_m_K": 0.72, "conductivity_in_100_nm_grains_W_per_m_K": 0.6, "conductivity_by_axis_within_one_100_nm_grain_W_per_m_K": {"a": 0.47, "b": 0.79, "c": 0.53}, "frequency_below_which_heat_is_carried_in_100_nm_grains_cm-1": {"50%": 41, "90%": 183}, "percent_of_heat_by_the_lowest_three_branches_in_100_nm_grains": 36, "lattice_thermal_diffusivity_mm2_per_s": 0.52, "isochoric_heat_capacity_MJ_per_m3_K": 1.37, "heat_carriers": {"median_free_path_nm": 11, "median_speed_km_per_s": 1.9, "median_lifetime_ps": 5.8, "percent_of_heat_capacity_that_carries_half_the_heat": 0.59}, "frequency_below_which_heat_is_carried_cm-1": {"50%": 36, "90%": 173}, "percent_of_heat_by_frequency_cm-1": {"0 to 25": 37, "25 to 50": 27, "50 to 75": 6, "75 to 100": 7, "100 to 125": 8, "125 to 150": 4, "150 to 175": 2, "175 to 200": 4, "200 to 225": 5}, "percent_of_heat_by_branch": {"1": 14, "2": 20, "3": 9, "4": 10, "5": 9, "6": 1, "7 to 60": 36}, "modes_that_carry_the_most_heat": [{"branch": 2, "at": "q = (1/9, 0, 0)", "equivalent_wavevectors": 2, "frequency_cm-1": 13, "speed_km_per_s": 2.5, "lifetime_ps": 73, "percent_of_heat": 5.0}, {"branch": 3, "at": "q = (0, 1/13, 0)", "equivalent_wavevectors": 2, "frequency_cm-1": 24, "speed_km_per_s": 4.0, "lifetime_ps": 22, "percent_of_heat": 4.5}, {"branch": 5, "at": "q = (0, 1/13, 1/3)", "equivalent_wavevectors": 4, "frequency_cm-1": 36, "speed_km_per_s": 4.0, "lifetime_ps": 10, "percent_of_heat": 4.1}, {"branch": 1, "at": "q = (0, 1/13, 0)", "equivalent_wavevectors": 2, "frequency_cm-1": 14, "speed_km_per_s": 2.4, "lifetime_ps": 53, "percent_of_heat": 4.0}, {"branch": 4, "at": "q = (0, 0, 1/3)", "equivalent_wavevectors": 2, "frequency_cm-1": 25, "speed_km_per_s": 3.5, "lifetime_ps": 20, "percent_of_heat": 4.0}, {"branch": 2, "at": "q = (0, 1/13, 1/3)", "equivalent_wavevectors": 4, "frequency_cm-1": 18, "speed_km_per_s": 2.0, "lifetime_ps": 29, "percent_of_heat": 3.0}, {"branch": 2, "at": "q = (0, 1/13, 0)", "equivalent_wavevectors": 2, "frequency_cm-1": 15, "speed_km_per_s": 2.7, "lifetime_ps": 27, "percent_of_heat": 2.5}, {"branch": 2, "at": "q = (1/9, 0, 1/3)", "equivalent_wavevectors": 4, "frequency_cm-1": 21, "speed_km_per_s": 2.5, "lifetime_ps": 12, "percent_of_heat": 2.0}], "heat_capacity_weighted_anharmonic_linewidth_percent_of_frequency": 5.5, "that_linewidth_without_four_phonon_scattering_percent": 3.1, "cubic_forces_at_classical_thermal_displacements_percent_of_harmonic": 20, "four_phonon_percent_of_heat_carrying_phonons_scattering": 23, "tunnelling_percent_of_conductivity": 23}, "ground_state": {"method": "r²SCAN+rVV10", "program": "dft", "energy_above_hull_meV_per_atom": 0, "magnetic_order": "none"}, "notes_on_the_results": {"notes": ["The conductivity would be 36% higher without four-phonon scattering, and unchanged in the relaxation-time approximation.", "Our own correction for the longest sound waves, which phono3py's mesh samples poorly, gives 12% of the conductivity.", "The grains' walls are taken to scatter every phonon. The conductivity in grains includes 0.16 W/(m K) of tunnelling, which was calculated again with the walls' scattering added to the modes' widths. The values by axis within one grain include tunnelling.", "Tunnelling isn't calculated again for the mean values without four-phonon scattering and with one isotope of each element, but is held at 0.16 W/(m K).", "By the fitted force constants, the lowest optical mode at Γ is 26 cm⁻¹, moving the atoms mostly along a, with 58% of its kinetic energy on Sb (31% on Sb2 and 27% on Sb1) and 32% on Cd; and the lowest mode of the waves that double the cell, at q = (0, 0, 1/2), is 18 cm⁻¹, moving the atoms mostly along a, with 56% of its kinetic energy on Sb (29% on Sb2 and 27% on Sb1), 28% on Cd and 15% on Ca. Under 40 cm⁻¹ the fit can be off by tens of cm⁻¹, and can hide a weak instability. A mode can be low because its atoms are heavy, so these shares needn't show which atom is held most loosely.", "At 300 K its phonons are strongly damped. Heat then also shifts their frequencies, which is left out, and can change the value by a third or more.", "A separate calculation of its harmonic spectrum, by frozen waves, found no imaginary mode at its own wavevectors.", "The remaining notes are on the crystal's structure and ground state.", "The ground state's band edges weren't searched for again with spin–orbit coupling, so its gap with that may be too wide."]}, "run_times": {"this_property": ["Drawing of randomly displaced supercells: 2 s on 4 vCPUs (AMD EPYC).", "r²SCAN+rVV10 single point, 74 runs: from 8 s (80 atoms, 2 k-points) to 2.3 min (100 atoms, 8 k-points) on 16 vCPUs, summing to 29 min.", "r²SCAN DFPT permittivity and Born charges with their ground state (20 atoms, 80 k-points, further k-points of its own for the field's response): 10 s on one H100 GPU.", "phono3py and FourPhonon, phonon Boltzmann transport with three-phonon scattering and randomly sampled four-phonon processes, after a fit of force constants to given forces (20 atoms, 351 three-phonon q-points): 3.5 min on 16 vCPUs (AMD EPYC).", "Together these used 8.6 vCPU-hours and 10 s of an H100."]}}